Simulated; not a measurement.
{"title": "SbH₃ forming from SbH₂ and a neighbouring SbH, on bare GaSb(110) (after 3 HF)", "sort": "an anion's removal by a neighbour's proton", "process": "chemical etching, by neutral molecules or atoms in a vacuum, with no ions, light or solvent", "equation": "*SbH₂ + *SbH → *Sb + SbH₃(g)", "notation": "A star marks an atom that is bound to the rest of the solid, a dot a dangling bond, and (g) one molecule or atom in the gas.", "surface": "bare GaSb(110). The surface had already been through *Ga + *Sb + HF(g) → *Ga–F + *Sb–H. Then came *Ga + *SbH + HF(g) → *Ga–F + *SbH–H. Then came *Ga + *Sb + HF(g) → *Ga–F + *Sb–H. Each earlier step gave the lowest such product that a search found, whatever its barrier. Their halogens were then tried in other places nearby, which gave no form over 0.1 eV lower.", "series": [{"series": "An anion takes a neighbour's proton and leaves (the earlier steps: 3 × HF)", "what_changes": "the surface and its site", "here": "bare GaSb(110); SbH₂"}], "method": {"slab": "The slab was cut from the bulk crystal, with 5 atomic layers and a bare, relaxed back. The lowest 2 are held. For this record DFT relaxed all but the 24 held atoms of the slab's 66 (Ga₃₀Sb₃₀H₃F₃), in a periodic cell of 12.95 by 12.21 Å at 90° (1.58 nm²) that is 22.5 Å high. The cell's sides and the held atoms' places were set beforehand, with our DFT code, another plane-wave PAW code.", "dft": "Plane-wave PAW DFT in VASP 6.6.1, with a cutoff of 500 eV, a 2×2 mesh of k-points shifted from Γ by 0.5 and 0.5 of a step, Gaussian smearing of 0.01 eV and a dipole correction. Each gas is one molecule in a box, at the same cutoff. The PAW datasets are VASP's F_GW_new, Ga_d, H_GW and Sb_GW, whose projectors are applied in real space on slabs. Structures were converged on r²SCAN+rVV10's own forces, to 0.045 eV/Å unless a doubt says otherwise, by our optimiser, in which a learned potential only chooses the next point. A few later relaxations took BFGS steps instead. Each energy is then a single point from a fresh start, with its total moment held at a whole number. Where a closed shell on a slab had orbitals that polarise easily, or a narrow gap, a start with opposed moments was tried too, and a triplet if that won, if the gap was narrow or, in r²SCAN+rVV10, if one atom had filled and empty levels close together. A molecule with a small gap was tried at other total moments. Other methods began from r²SCAN+rVV10's moments, and on a slab kept an open shell's total. The lowest state is given, and that search can miss a lower one. The values in HSE06-D3(BJ), rev-vdW-DF2 and RPBE are such single points on r²SCAN+rVV10's structures, and not those methods' own minima or saddles. RPBE has no dispersion term, so can put a state that dispersion binds, as it does a large adsorbed molecule, far too high. The values on a finer k-mesh are single points on the same structures. Short launches in RPBE start each run, seed its spins, and print the charges of r²SCAN+rVV10's orbitals, which they then hold still. Their energies and forces, of which VASP can warn, aren't used. HSE06's exact exchange is on VASP's coarser grid (PRECFOCK = Fast), which by an estimate puts about 1% of such cases off by 0.02 to 0.05 eV, or over 10% of a small value.", "search": "Paths were searched with the potential PET-MAD (PET-MAD-S 1.6, learned from r²SCAN without spin), with D3(BJ) added. From 1 choice of reacting atoms it relaxed 95 poses with the bonds half made, tried to climb from 3 of them to saddles, and drove the bonds from 10 other starts, and found 8 paths, repeats included. 3 of the lowest paths were then tried in DFT. The record gives the lowest, preferring those without side reactions. Each saddle has a negative curvature in DFT, and was followed down on both sides. A lower path, or another reaction altogether, may exist. Beside those counts, a second search from 21 new starts, with another learned potential, offered DFT two further paths. The path that is given came from it. The lowest product was also sought by a second search, from new starts. DFT also relaxed another form of the surface before the step, which was built from another halogen's case.", "zero_point_terms": "They are harmonic, from the vibrations of 12 atoms at and around the reacting bonds, with all the others held. DFT's are from central differences of 0.03 Å, which soften the turning of an X–H, so that a free H₂'s or HF's reads up to about 200i cm⁻¹. "}, "known_errors": ["This sort of step hasn't been checked against measurements. Where 17 saddles from the same search were set against experiments, mostly for small molecules on silicon and metals, r²SCAN+rVV10's energy from the gas was off by 0.38 eV on average (70% of their mean size), and too low in 16. These checks, and any counts of repeated searches, are from calculations in our DFT code, another code. The quickest 26 of 28 steps that were searched afresh in both codes had the same sort of outcome, though in one a search found only a part of the path. Their r²SCAN+rVV10 barriers and other energies differed by a mean 0.018 eV (under 2%), and by at most 0.05 eV but for two reaction energies (0.13 and 0.28 eV), whose searches probably found different products. The other 2 weren't compared.", "In a random 44 steps with a whole barrier, a harder search from another seed moved that by a mean 0.04 eV (3%), and lowered no highest saddle by over 0.05 eV, but in two it found only a barrier 0.3 or 0.5 eV (5 or 48%) higher. Of eight with a partial or stray path, it lowered one by 1.05 eV (75% of those barriers' mean). Of 11 with no barrier, it gave a saddle in one. ", "Energies are electronic ones, extrapolated to no smearing, with no zero-point, thermal or entropy terms and no spin–orbit coupling. They hold for this slab and coverage, and the slab's size wasn't varied for this case.", "A surface that earlier steps prepared may not be in its lowest form. "], "reacting_bonds": {"mechanism_searched": "A proton moves from SbH to SbH₂, which leaves as SbH₃.", "site_and_mechanism": "directly", "bonds_to_form": ["Sb55–H66"], "bonds_to_break": ["Sb59–H66"], "bonds_free_to_break_or_stay": ["Sb55–Ga40"]}, "outcome": "Two saddles were found on the path. The step's largest rise is from the surface before the step to the products apart.", "values": [{"quantity": "barrier", "definition": "The energy of saddle 2 less that of the surface before the step. It's the path's largest rise from a minimum to a later saddle.", "eV": {"r²SCAN+rVV10": 0.72, "HSE06-D3(BJ)": 0.83, "rev-vdW-DF2": 0.63, "RPBE": 0.6, "r²SCAN+rVV10 on a finer k-mesh": 0.74}, "agreement": "The slab's 3 methods with dispersion span 0.20 eV, or 28% of r²SCAN+rVV10's value.", "zero_point_term_to_add_eV": {"r²SCAN+rVV10": -0.09}}, {"quantity": "reverse barrier", "definition": "The energy of saddle 2 less that of the path's end. It's the largest such rise on the way back from the path's end.", "eV": {"r²SCAN+rVV10": 0.23, "HSE06-D3(BJ)": 0.3, "rev-vdW-DF2": 0.2, "RPBE": 0.26, "r²SCAN+rVV10 on a finer k-mesh": 0.25}, "agreement": "The slab's 3 methods with dispersion span 0.10 eV, or 43% of r²SCAN+rVV10's value.", "zero_point_term_to_add_eV": {"r²SCAN+rVV10": -0.1}}, {"quantity": "largest rise", "definition": "Each method's own largest rise from one state to a later one, between the reactants and the products, among the states that it calculated. In r²SCAN+rVV10 it's from the surface before the step to the products apart. In r²SCAN+rVV10 its surface after the step lies 1.11 eV above the lowest product found, so a better way to the gas may need up to that much less.", "eV": {"r²SCAN+rVV10": 1.35, "HSE06-D3(BJ)": 1.71, "rev-vdW-DF2": 1.13, "RPBE": 0.6, "r²SCAN+rVV10 on a finer k-mesh": 1.34}, "agreement": "The slab's 3 methods with dispersion span 0.58 eV, or 43% of r²SCAN+rVV10's value.", "zero_point_term_to_add_eV": {"r²SCAN+rVV10": -0.03}}, {"quantity": "reaction energy"}, {"quantity": "reaction energy to the lowest product found"}, {"quantity": "reaction energy before anything leaves"}, {"quantity": "desorption energy of what leaves", "definition": "The energy of the products apart less that of the path's end. It includes the surface's relaxation afterwards, and no barrier to it was searched for. In r²SCAN+rVV10 its surface after the step lies 1.11 eV above the lowest product found, so a better way to the gas may need up to that much less.", "eV": {"r²SCAN+rVV10": 0.86, "HSE06-D3(BJ)": 1.18, "rev-vdW-DF2": 0.7, "RPBE": -0.11, "r²SCAN+rVV10 on a finer k-mesh": 0.86}, "agreement": "The slab's 3 methods with dispersion agree on the sign, and span 0.48 eV, or 56% of r²SCAN+rVV10's value. RPBE, without dispersion, has the opposite sign to r²SCAN+rVV10.", "zero_point_term_to_add_eV": {"r²SCAN+rVV10": -0.04}}, {"quantity": "reaction energy, from a lower form of the surface"}], "rate_constants": {"about": "log₁₀ of rates in s⁻¹ over one saddle at one site, by harmonic transition-state theory. Each takes its method's energies, and r²SCAN+rVV10's quantum vibrations of the atoms that the zero-point terms cover, with those under 50 cm⁻¹ raised to that. The spread is that of the methods with dispersion. It isn't the whole error, since tunnelling, other paths, anharmonic motion and the other atoms' entropy are left out. None is given where a barrier is too low for the theory, or from a molecule that the method binds by under 3kT. They haven't been checked against measurements, and aren't rates of growth or etching.", "tables": [{"of": "From the surface before the step over saddle 2. The products lie above this saddle, so the whole step can be far slower.", "rates": [{"celsius": 25, "log10_per_second": {"r²SCAN+rVV10": 1.9, "HSE06-D3(BJ)": 0.1, "rev-vdW-DF2": 3.4, "RPBE": 4.0}, "spread_in_decades": 3.3}, {"celsius": 250, "log10_per_second": {"r²SCAN+rVV10": 6.6, "HSE06-D3(BJ)": 5.6, "rev-vdW-DF2": 7.5, "RPBE": 7.8}, "spread_in_decades": 1.9}, {"celsius": 600, "log10_per_second": {"r²SCAN+rVV10": 9.2, "HSE06-D3(BJ)": 8.6, "rev-vdW-DF2": 9.7, "RPBE": 9.9}, "spread_in_decades": 1.1}]}, {"of": "Backwards from the path's end over saddle 2.", "rates": [{"celsius": 25, "log10_per_second": {"r²SCAN+rVV10": 9.7, "HSE06-D3(BJ)": 8.5, "rev-vdW-DF2": 10.2, "RPBE": null}, "spread_in_decades": 1.7}, {"celsius": 250, "log10_per_second": {"r²SCAN+rVV10": 10.6, "HSE06-D3(BJ)": 10.0, "rev-vdW-DF2": 10.9, "RPBE": null}, "spread_in_decades": 0.9}, {"celsius": 600, "log10_per_second": {"r²SCAN+rVV10": 11.2, "HSE06-D3(BJ)": 10.8, "rev-vdW-DF2": 11.4, "RPBE": null}, "spread_in_decades": 0.6}]}]}, "notes": ["Where two minima follow each other on the path, the saddle between them wasn't located. They can differ in conformation or in bonding."], "states": {"about": "All of these are r²SCAN+rVV10's, unless a key names another method. An atom's number is its place in the cell, and a bonded neighbour is any atom within about 1.3 times the sum of the covalent radii, which at a saddle can be a mere contact. Energies count from the surface before the step, with any arriving gas far away. An imaginary wavenumber is from DFT's curvature along a direction that the optimiser's model gave, so its size is roughly a lower limit. Stiff vibrations are the harmonic ones above 1300 cm⁻¹, of the atoms around the reacting bonds alone. A slab's gap and edges are those of the whole thin slab at its k-points, surface states and underside included, so they aren't the material's own. Those points omit Γ, so they can overstate even the slab's gap, and serve only to compare states. Where a molecule has no bound empty level, its LUMO is a state of its box. The dipole is the whole cell's, and is positive where its positive end is on top. Bader's charges are from VASP's smooth valence density, in basins that critic2 found, and in tests lay up to 0.23 e from those of our DFT code (about 6% of Si's, and 10% of H's). ", "in_order": [{"state": "the surface before the step", "is": "a minimum", "energy_eV": 0.0, "lengths_Å": {"Sb55–H66": 4.36, "Sb59–H66": 1.71, "Sb55–Ga40": 2.67}, "stiff_vibrations_per_cm": [1614, 1906, 1950], "bonded_neighbours_Å": {"Ga40": "Sb44 2.65, Sb46 2.66, Sb34 2.66, Sb55 2.67", "Sb55": "H62 1.72, H64 1.80, Ga40 2.67", "Sb59": "H66 1.71, Ga38 2.64, Ga49 2.65, Ga53 2.68", "H66": "Sb59 1.71"}, "bader_charges_e": {"Ga40": 0.31, "Sb55": 0.53, "Sb59": -0.06, "H66": -0.23}, "gap_eV": {"r²SCAN+rVV10": 1.28, "HSE06-D3(BJ)": 1.62}, "band_edges_from_the_vacuum_eV": {"r²SCAN+rVV10": {"highest_filled": -5.58, "lowest_empty": -4.3}, "HSE06-D3(BJ)": {"highest_filled": -5.73, "lowest_empty": -4.11}}, "dipole_e_Å": -0.42}, {"state": "the path's start", "is": "a minimum", "energy_eV": 0.0, "lengths_Å": {"Sb55–H66": 4.36, "Sb59–H66": 1.71, "Sb55–Ga40": 2.67}}, {"state": "saddle 1", "is": "a saddle", "energy_eV": 0.48, "lengths_Å": {"Sb55–H66": 3.2, "Sb59–H66": 1.71, "Sb55–Ga40": 2.67}, "angles_deg": {"Sb59–H66–Sb55": 108, "Ga40–Sb55–H66": 96}, "stiff_vibrations_per_cm": [1649, 1876, 1906], "bonded_neighbours_Å": {"Ga40": "Sb44 2.64, Sb46 2.66, Sb34 2.67, Sb55 2.67", "Sb55": "H62 1.73, H64 1.79, Ga40 2.67", "Sb59": "H66 1.71, Ga49 2.62, Ga38 2.63, Ga53 3.15", "H66": "Sb59 1.71"}, "bader_charges_e": {"Ga40": 0.31, "Sb55": 0.53, "Sb59": 0.0, "H66": -0.24}, "gap_eV": {"r²SCAN+rVV10": 1.28, "HSE06-D3(BJ)": 1.62}, "dipole_e_Å": -0.39}, {"state": "intermediate 1", "is": "a minimum", "energy_eV": 0.28, "lengths_Å": {"Sb55–H66": 2.38, "Sb59–H66": 1.75, "Sb55–Ga40": 2.67}, "other_bonds_since_the_reactants": "Ga53–Sb59 parted"}, {"state": "intermediate 2", "is": "a minimum", "energy_eV": 0.35, "lengths_Å": {"Sb55–H66": 2.83, "Sb59–H66": 1.81, "Sb55–Ga40": 2.67}, "other_bonds_since_the_reactants": "Ga49–H66 and Ga51–H62 formed, and Ga49–Sb59 and Ga51–H64 parted"}, {"state": "saddle 2", "is": "a saddle", "energy_eV": 0.72, "lengths_Å": {"Sb55–H66": 1.92, "Sb59–H66": 2.16, "Sb55–Ga40": 2.68}, "angles_deg": {"Sb59–H66–Sb55": 154, "Ga40–Sb55–H66": 112}, "imaginary_wavenumber_per_cm": 341, "stiff_vibrations_per_cm": [1598, 1976], "bonded_neighbours_Å": {"Ga40": "Sb46 2.63, Sb34 2.64, Sb44 2.64, Sb55 2.68", "Sb55": "H64 1.71, H62 1.77, H66 1.92, Ga40 2.68", "Sb59": "H66 2.16, Ga38 2.63, Ga49 2.69, Ga53 2.73", "H66": "Sb55 1.92, Sb59 2.16"}, "bader_charges_e": {"Ga40": 0.33, "Sb55": 0.66, "Sb59": -0.21, "H66": -0.18}, "gap_eV": {"r²SCAN+rVV10": 1.18, "HSE06-D3(BJ)": 1.51}, "dipole_e_Å": -0.4, "other_bonds_since_the_reactants": "Ga51–H64 parted"}, {"state": "the path's end", "is": "a minimum", "energy_eV": 0.49, "lengths_Å": {"Sb55–H66": 1.7, "Sb59–H66": 3.04, "Sb55–Ga40": 2.81}, "stiff_vibrations_per_cm": [1942, 1972, 2008], "bonded_neighbours_Å": {"Ga40": "Sb46 2.63, Sb44 2.63, Sb34 2.63, Sb55 2.81", "Sb55": "H64 1.70, H66 1.70, H62 1.71, Ga40 2.81", "Sb59": "Ga49 2.60, Ga38 2.60, Ga53 2.64", "H66": "Sb55 1.70"}, "bader_charges_e": {"Ga40": 0.34, "Sb55": 0.87, "Sb59": -0.27, "H66": -0.21}, "gap_eV": {"r²SCAN+rVV10": 1.33, "HSE06-D3(BJ)": 1.67}, "dipole_e_Å": -0.36, "other_bonds_since_the_reactants": "Ga51–H64 parted"}, {"state": "the surface after the step", "is": "a minimum", "bonded_neighbours_Å": {"Ga40": "Sb44 2.59, Sb46 2.59, Sb34 2.61", "Sb59": "Ga38 2.60, Ga49 2.60, Ga53 2.65"}, "bader_charges_e": {"Ga40": 0.34, "Sb59": -0.25}, "gap_eV": {"r²SCAN+rVV10": 1.32, "HSE06-D3(BJ)": 1.66}, "band_edges_from_the_vacuum_eV": {"r²SCAN+rVV10": {"highest_filled": -5.72, "lowest_empty": -4.41}, "HSE06-D3(BJ)": {"highest_filled": -5.87, "lowest_empty": -4.21}}, "dipole_e_Å": -0.55}, {"state": "the leaving gas", "is": "a molecule of SbH₃", "lengths_Å": {"Sb55–H66": 1.72}, "stiff_vibrations_per_cm": [1963, 1963, 1964], "bonded_neighbours_Å": {"Sb55": "H62 1.72, H66 1.72, H64 1.72", "H66": "Sb55 1.72"}, "bader_charges_e": {"Sb55": 0.87, "H66": -0.29}, "homo_lumo_gap_eV": {"r²SCAN+rVV10": 6.02, "HSE06-D3(BJ)": 6.42}}]}, "structures": {"about": "Positions in Å of the reacting groups and the atoms that hold them, with the vacuum along +z. The minima and saddles are r²SCAN+rVV10's. The slab is periodic in its plane, so two bonded atoms may be printed a cell apart.", "the path's start": "Sb34 6.47 4.57 10.60; Ga38 2.23 6.32 12.54; Ga40 6.49 6.03 12.82; Sb44 4.44 7.71 12.66; Sb46 8.70 7.52 12.83; Ga49 3.29 2.33 15.11; Ga51 9.18 2.94 14.91; Ga53 0.22 3.24 14.57; Sb55 6.21 4.78 15.16; Sb59 2.40 4.79 14.68; H62 5.84 3.27 14.42; H64 7.94 4.33 15.08; H66 2.04 5.63 16.12", "saddle 1": "Sb34 6.46 4.57 10.60; Ga38 2.28 6.17 12.70; Ga40 6.48 6.07 12.81; Sb44 4.40 7.70 12.66; Sb46 8.70 7.54 12.84; Ga49 3.31 2.70 15.04; Ga51 9.17 2.95 14.86; Ga53 -0.09 2.96 14.64; Sb55 6.27 4.88 15.19; Sb59 2.21 5.07 15.08; H62 5.80 3.36 14.52; H64 7.98 4.37 15.00; H66 3.38 6.05 15.88", "saddle 2": "Sb34 6.47 4.54 10.56; Ga38 2.21 6.04 12.76; Ga40 6.55 6.18 12.62; Sb44 4.33 7.63 12.70; Sb46 8.76 7.58 12.80; Ga49 3.09 2.54 15.09; Ga51 9.26 2.82 14.87; Ga53 0.16 3.28 14.65; Sb55 6.11 4.71 14.82; Sb59 2.16 5.06 15.20; H62 7.46 3.64 15.21; H64 6.44 5.80 16.09; H66 4.23 4.46 15.15", "the path's end": "Sb34 6.46 4.51 10.56; Ga38 2.20 6.03 12.77; Ga40 6.53 6.26 12.52; Sb44 4.30 7.65 12.72; Sb46 8.78 7.60 12.79; Ga49 3.20 2.76 15.12; Ga51 9.37 2.67 14.81; Ga53 0.19 3.36 14.67; Sb55 6.50 4.95 15.00; Sb59 2.09 5.11 15.20; H62 7.05 3.37 15.37; H64 7.45 5.78 16.14; H66 5.05 4.90 15.89"}, "run_times": ["search for the lowest product with the learned potential PET-MAD and D3(BJ), 4 runs (62 to 66 atoms): 99 to 295 s each on 16 vCPUs (AMD EPYC).", "r²SCAN+rVV10 relaxation in VASP, with the learned potential PET-MAD choosing the steps, 17 runs (60 to 66 atoms): 587 to 3,847 s each on 32 vCPUs (AMD EPYC, Intel Xeon).", "r²SCAN+rVV10 single point in VASP, after a rough start in RPBE, 31 runs (60 to 66 atoms): 1,089 to 5,585 s each on 32 vCPUs (AMD EPYC, Intel Xeon).", "r²SCAN+rVV10 relaxation of a molecule in VASP, with the learned potential PET-MAD choosing the steps, 3 runs (2 to 4 atoms): 84 to 347 s each on 8 vCPUs (AMD EPYC, Intel Xeon).", "r²SCAN+rVV10 single point of a molecule in VASP, after a rough start in RPBE, 4 runs (2 to 4 atoms): 27 to 107 s each on 8 vCPUs (AMD EPYC).", "relaxations with the learned potential PET-MAD and D3(BJ), 3 runs (62 to 66 atoms): 89 to 253 s each on 8 vCPUs (AMD EPYC).", "search for the step's paths with the learned potential PET-MAD and D3(BJ) (66 atoms): 1,007 s on 16 vCPUs (AMD EPYC).", "starts for a second search with the learned potential PET-MAD and D3(BJ) (66 atoms): 245 s on 8 vCPUs (AMD EPYC).", "searches for saddles and their ends with a learned potential, and not DFT (66 atoms): 66 s on one shared H100.", "single points on a second search's paths with the learned potential PET-MAD and D3(BJ) (66 atoms): 87 s on 4 vCPUs (AMD EPYC).", "r²SCAN+rVV10 search for saddles and their ends in VASP, with the learned potential PET-MAD choosing the steps (66 atoms): 48,995 s on 32 vCPUs (Intel Xeon).", "first guesses at the step's saddles with the learned potential PET-MAD and D3(BJ) (66 atoms): 228 s on 16 vCPUs (AMD EPYC).", "relaxations with a learned potential, and not DFT (62 atoms): 7 s on one shared H100.", "checks of the proposed structures with the learned potential PET-MAD and D3(BJ) (66 atoms): 26 s on 8 vCPUs (AMD EPYC).", "rev-vdW-DF2 single point in VASP, after a rough start in RPBE, 7 runs (62 to 66 atoms): 746 to 1,059 s each on 32 vCPUs (AMD EPYC, Intel Xeon).", "RPBE single point in VASP, after a rough start in RPBE, 7 runs (62 to 66 atoms): 472 to 889 s each on 32 vCPUs (AMD EPYC, Intel Xeon).", "HSE06-D3(BJ) single point in VASP, after a rough start in RPBE, 7 runs (62 to 66 atoms): 7,673 to 19,273 s each on 32 vCPUs (AMD EPYC, Intel Xeon).", "a run of VASP that needed more memory, 7 runs (62 to 66 atoms): 980 to 1,920 s each on 32 vCPUs (AMD EPYC, Intel Xeon).", "rev-vdW-DF2 single point of a molecule in VASP, after a rough start in RPBE (4 atoms): 76 s on 8 vCPUs (AMD EPYC).", "RPBE single point of a molecule in VASP, after a rough start in RPBE (4 atoms): 56 s on 8 vCPUs (AMD EPYC).", "HSE06-D3(BJ) single point of a molecule in VASP, after a rough start in RPBE (4 atoms): 69 s on 8 vCPUs (AMD EPYC).", "r²SCAN+rVV10 force constants by finite differences in VASP, 5 runs (62 to 66 atoms): 7,632 to 20,775 s each on 32 vCPUs (AMD EPYC, Intel Xeon).", "r²SCAN+rVV10 force constants by finite differences in VASP (4 atoms): 839 s on 8 vCPUs (AMD EPYC).", "r²SCAN+rVV10 relaxation in VASP, by BFGS steps (66 atoms): 1,995 s on 32 vCPUs (Intel Xeon)."]}